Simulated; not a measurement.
{"formula": "Ag4IBr3", "space_group": "I-42m", "property": "relaxed structure and formation energy", "method": {"name": "r²SCAN+rVV10", "program": "dft"}, "notes": ["A learned potential took the relaxation's first steps, and DFT finished it. No distortion of lower symmetry was looked for, except any that an order of spins or orbitals brings, so the crystal may be unstable against one.", "The values with spin–orbit coupling rest on a further run, with no atom moved. All the others leave it out.", "The hull is built from a list of measured and predicted phases of these elements, in the same method. Most of those were relaxed by a learned potential and then loosely by DFT, which in a few left the potential's cell as it was.", "In our tests the cohesive energies of 22 transition metals missed by 0.4 eV per atom on average, and a compound carries its elements' errors in proportion.", "A label such as Br1 counts that element's sites, in the structure's order.", "The formation energy is relative to fcc Ag, solid I₂ and solid Br₂.", "r²SCAN+rVV10 puts Cu's and Ag's filled d levels too high, so such a compound's gap is typically 1 to 2 eV too narrow, and can close.", "With spin–orbit coupling a gap in r²SCAN+rVV10 is usually too narrow, so it needn't be nearer the real one than the gap without."], "caution": "Some of these results are doubtful; see the notes after them.", "structure": {"cell": {"a": 6.259, "c": 12.586}, "sites": [["Ag", "8i", 0.2421, 0.2421, 0.3715], ["I", "2a", 0, 0, 0], ["Br", "2b", 0, 0, 0.5], ["Br", "4d", 0, 0.5, 0.25]], "relaxed_in": "r²SCAN+rVV10", "before_relaxation": {"source": "a calculated one from the Open Quantum Materials Database", "space_group": "I-42m", "cell": {"a": 6.298, "c": 12.714}, "sites": [["Ag", "8i", 0.2438, 0.2438, 0.3722], ["I", "2a", 0, 0, 0], ["Br", "2b", 0, 0, 0.5], ["Br", "4d", 0, 0.5, 0.25]]}}, "values": {"formation_energy_eV_per_atom": -0.331, "energy_above_hull_meV_per_atom": 63, "cohesive_energy_eV_per_atom": 2.65, "band_gap_eV": 1.49, "gap_is_direct": true, "least_direct_gap_eV": 1.49, "density_g_per_cm3": 5.38, "volume_Å3_per_atom": 30.81, "magnetic_order": "none", "formation_energy_with_spin_orbit_eV_per_atom": -0.323, "band_gap_with_spin_orbit_eV": 1.38, "least_direct_gap_with_spin_orbit_eV": 1.38, "dimensions_of_bonding": 3, "is_polar": false, "nearest_neighbours_Å": {"Ag–Br": 2.68, "Ag–I": 2.8}, "neighbours": {"Ag": "3 Br (1 at 2.68 and 2 at 2.69 Å) and 1 I at 2.80 Å [AgBr₃I tetrahedron]", "I": "4 Ag at 2.80 Å", "Br1": "4 Ag at 2.68 Å", "Br2": "4 Ag at 2.69 Å"}, "lowest_mixture_of_other_formulas": [{"formula": "AgBr", "space_group": "Fm-3m", "share_of_atoms": 0.75, "formation_energy_eV_per_atom": -0.436, "structure_is_from": "the Materials Project"}, {"formula": "AgI", "space_group": "P6_3mc", "share_of_atoms": 0.25, "formation_energy_eV_per_atom": -0.269, "structure_is_from": "the Materials Project"}], "energy_above_that_mixture_meV_per_atom": 63}, "measured": ["Measured on AgBr0.75I0.25 (alloy, Fm-3m): band gap 2.45 eV (4.2 K, analysis of the indirect optical absorption edge)."], "notes_on_the_results": {"notes": ["Through its 1 I and 3 Br, Ag shares corners with 12 Ag (Ag–Br/I–Ag 106 to 111°).", "Another structure of this formula, one from Alexandria in space group Pmn2_1, lies 2 meV per atom below the crystal, which counts as a tie, and has nearly the same volume.", "No moments survive from a start with parallel spins.", "The band gap is direct, at Γ."], "on_the_method": {"known_error": "On compounds with a large volume per atom in our tests, it missed measured formation enthalpies by 0.06 eV per atom and volumes by 1.7% on average. Its competing phases and elements may have used any of our builds. Put on one zero, their energies agreed within 0.13 meV per atom in nine of ten, but about one magnetic run in fifty ended in another state."}}, "run_times": {"relaxation_and_ground_state": ["The learned potential PET-MAD, first guess at the structure, which DFT may not use (8 atoms): 12 s on 4 vCPUs (Intel Xeon).", "r²SCAN+rVV10 single point, 3 runs (8 atoms): from 10 s (32 k-points) to 17 s (147 k-points) on 4 vCPUs (Intel Xeon), summing to 43 s.", "r²SCAN+rVV10 relaxation (8 atoms, 36 k-points, 4 steps): 16 s on 4 vCPUs (Intel Xeon).", "r²SCAN+rVV10 single point with band energies, 2 runs (8 atoms, 36 k-points): 11 s (bands at 3 k-points) and 21 s (bands at 39 k-points) on 4 vCPUs (Intel Xeon).", "r²SCAN+rVV10+SOC single point with band energies, 2 runs (8 atoms, 32 k-points): 10 s (bands at 8 k-points) and 11 s (with a search for the band edges over many further k-points) on 16 vCPUs (Intel Xeon).", "Together these used 12 vCPU-minutes."]}}